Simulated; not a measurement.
{"formula": "NdSbOSe2", "space_group": "P4/nmm", "property": "band gap", "method": {"name": "HSE06, without phonons or spin–orbit coupling", "program": "our DFT code", "known_error": "We have no test on a narrow gap among heavy atoms with 4f electrons in the core, and in our tests on 56 compounds of Tl, Pb or Bi, HSE06 without spin–orbit coupling missed the measured gap by 0.5 eV on average, and was usually too wide."}, "notes": ["HSE06's band edges were sought on its k-mesh, at points where the ground state's bands lie at or near their edges, and where its own levels pointed to a narrower gap. So a place that symmetry doesn't fix is usually taken from those bands, and is only rough.", "Real 4f levels can lie within the gap, and absorb light below it.", "The gap with spin–orbit coupling isn't calculated, since our PAW files with 4f electrons in the core are only scalar-relativistic.", "Coordinates of k are in the reciprocal axes of the conventional cell.", "The remaining notes are on the crystal's structure and ground state.", "Nd is calculated as trivalent, with its 4f electrons held in the core, so their moment and levels are left out. Its PAW file is pslibrary's, regenerated with an added f projector that was set by agreement with VASP."], "caution": "Some of these results are doubtful; see the notes after them.", "values": {"band_gap_eV": 0.07, "gap_type": "direct", "valence_top_at": "near k = (0.49, 0, 0.06)", "conduction_bottom_at": "near k = (0.49, 0, 0.06)", "least_direct_gap_eV": 0.07, "band_gap_with_spin_orbit_eV": null}, "structure": {"origin_choice": 2, "cell": {"a": 4.029, "c": 14.385}, "sites": [["Nd", "2c", 0.25, 0.25, 0.0832], ["Sb", "2c", 0.25, 0.25, 0.6342], ["O", "2a", 0.75, 0.25, 0], ["Se", "2c", 0.25, 0.25, 0.3903], ["Se", "2c", 0.25, 0.25, 0.8105]], "relaxed_in": "r²SCAN+rVV10", "starting_structure": "a calculated one, made by putting other elements into a structure from the Materials Project or the Crystallography Open Database and relaxing it with the learned potential PET-OMat"}, "ground_state": {"method": "r²SCAN+rVV10", "program": "our DFT code", "energy_above_hull_meV_per_atom": 0, "band_gap_eV": 0.0, "magnetic_order_without_4f_moments": "none"}, "notes_on_the_results": {"notes": ["Spin–orbit coupling, which is left out, may narrow this gap, or close or invert one so narrow.", "The remaining notes are on the crystal's structure and ground state.", "A further run in VASP shows that spin–orbit coupling may open, close or invert a gap in the ground state.", "The ground state's bands, in r²SCAN+rVV10, touch or overlap only slightly, and that functional can close a real gap."]}, "run_times": {"this_property": ["Our DFT code, HSE06 single point with band energies, 4 runs (10 atoms, 98 k-points): from 3.8 min (bands at 6 k-points) to 12 min (bands at 27 k-points) on 16 vCPUs (AMD EPYC), summing to 37 min."]}}